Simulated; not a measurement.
{"formula": "K2TlWBr8", "space_group": "P-1", "property": "effective masses", "method": {"name": "r²SCAN+U+rVV10 without spin–orbit coupling or phonons, as the bare bands' conductivity masses, averaged over each edge's carriers at 300 K", "program": "The DFT code and BoltzTraP2 26.3.1"}, "notes": ["A carrier's mass is the harmonic mean over directions.", "The distance to the next band is the least at one k-point, among the states within 0.1 eV of the edge.", "A density-of-states mass is that of one band with both spins which would hold as many carriers.", "Spin–orbit coupling on its heavy atoms can change the masses markedly.", "The moments are held in their order, which a real crystal may have lost at 300 K. Another order, even of nearly the same energy, can halve or double a heavy mass.", "Values are capped at 50 mₑ. A heavier mass is only rough, and the interpolation's noise can make it far too light.", "These masses can depend strongly on the U, and with the same U two codes differed by a quarter in one of our tests. Real carriers in such a crystal may hop as small polarons, which are left out.", "Coordinates of k are in the reciprocal axes of the conventional cell.", "The remaining notes are on the crystal's structure and ground state.", "The magnetic orders were compared without spin–orbit coupling, which is strong on W, and can change which is lowest.", "r²SCAN+U+rVV10 can choose the wrong magnetic order, or give one to a crystal that really has none."], "caution": "Some of these results are doubtful; see the notes after them.", "structure": {"cell": {"a": 6.363, "b": 7.81, "c": 8.844, "alpha": 91.82, "beta": 111.56, "gamma": 104.33}, "sites": [["K", "2i", 0.1434, 0.5432, 0.7806], ["Tl", "1a", 0, 0, 0], ["W", "1b", 0, 0, 0.5], ["Br", "2i", 0.2164, 0.877, 0.3521], ["Br", "2i", 0.2703, 0.3652, 0.1097], ["Br", "2i", 0.2969, 0.9718, 0.7854], ["Br", "2i", 0.2537, 0.3122, 0.5201]], "relaxed_in": "r²SCAN+U+rVV10 (U = 3 eV on W)", "starting_structure": "a calculated one from the Alexandria database"}, "values": {"electron_mass_mₑ": 3.6, "electron_masses_by_direction_mₑ": {"at 9° from c": 1.7, "at 26° from the normal to the ac plane": 4.8, "at 22° from [1−10]": 27}, "electron_density_of_states_mass_mₑ": 3.3, "effective_density_of_conduction_states_at_300_K_per_cm3": 1.5e+20, "conduction_bottom_at": "zone-boundary point k = (−0.5, 0.5, 0.5)", "distance_to_the_next_conduction_band_of_its_spin_eV": 0.56, "distance_to_the_conduction_bottom_of_the_other_spin_eV": 1.7, "hole_mass_mₑ": 1.6, "hole_masses_by_direction_mₑ": {"at 7° from c": 0.66, "at 10° from [110]": 3.5, "at 22° from [1−10]": "over 50"}, "hole_density_of_states_mass_mₑ": 2.3, "effective_density_of_valence_states_at_300_K_per_cm3": 8.6e+19, "valence_top_at": "zone-boundary point k = (0.5, 0, −0.5)", "distance_to_the_next_valence_band_of_its_spin_eV": 0.88, "distance_to_the_valence_top_of_the_other_spin_eV": 0.46}, "ground_state": {"method": "r²SCAN+U+rVV10", "program": "dft", "energy_above_hull_meV_per_atom": 78, "magnetic_order": "ferromagnetic"}, "notes_on_the_results": {"notes": ["Holes, whose edge lies at the zone-boundary point k = (0.5, 0, −0.5): 0.66 mₑ at 7° from c, 3.54 at 10° from [110] and 53 at 22° from [1−10], with a harmonic mean of 1.65. Their density-of-states mass, that of one band with both spins which would hold as many carriers as all their valleys do, is 2.27 mₑ. At the edge's own wavevector, the next band of its spin lies 1.02 eV lower. Among the states within 0.1 eV of the edge, that vertical distance falls to about 0.88 eV. The other spin's edge lies about 0.46 eV lower.", "The gap of these bands, 0.32 eV, is well under HSE06's, 0.66, so their edges may be other states than the real ones, or have other shapes.", "The remaining notes are on the crystal's structure and ground state.", "The crystal's relaxation moved far from the starting structure.", "The gap in r²SCAN+U+rVV10 may be too narrow, but a U on Mo or W can also open a gap in a crystal that is really a metal."], "on_the_method": {"known_error": "We have no test on magnets or on bands as narrow as its electrons', whose masses depend strongly on the functional and the U, and whose real carriers often hop as small polarons."}}, "run_times": {"this_property": ["r²SCAN+U+rVV10 single point with band energies, 5 runs (12 atoms, 120 k-points, spin-polarised): from 37 s (bands at 270 k-points) to 82 s (bands at 301 k-points) on 16 vCPUs (Intel Xeon), summing to 5.0 min.", "BoltzTraP2, band interpolation and Boltzmann transport (12 atoms, 3 bands, 607 irreducible k-points): 5 s on 4 vCPUs (AMD EPYC).", "Together these used 81 vCPU-minutes."]}}